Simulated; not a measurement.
{"material": "amorphous SiO₂/largely crystalline HfO₂ with an oxide layer of V, at 3.6×10¹⁴ cations/cm²", "family": "thinner and thicker dipole layers between amorphous silica and largely crystalline hafnia", "design": {"dopant": "V", "codopant": null, "share": 50, "cations": 4}, "added_cations_1e14_per_cm2": {"V": 3.63}, "method": "Learned potentials made this structure. NEP89 quenched the two films, and PET-MAD relaxed them, and then, with every mass set to 25 u, melted the middle of the stack at 5000 K, held it at 3200 K for 4.5 ps, cooled it to 1400 K in 9 ps and then to 100 K, and relaxed it. r²SCAN at 500 eV (PAW, Γ point, dipole correction) then relaxed it for up to 12 steps, towards 0.12 eV/Å. Atoms tagged 0 stayed where the potentials put them, and those tagged 2 moved as one body. The undoped stacks' and crystalline oxides' values were calculated beforehand in the DFT code, with the same PAW files. A threshold shift is the vacuum step of a blank, which is the same stack with a layer of HfO₂, less this stack's. The blank's layer has as many cations as this one. What HSE06 adds to the blank is taken from a blank with eight. No cell was tested for whether bonds still join the silica to the hafnia.", "check_against_measurements": "At this dose the method failed its check. With La, Al and Y, mean shifts from the blank were 0.165 V off, where predicting no shift gives 0.166, though the three came out in the measured order. From the stack with no layer, which wasn't the check's zero, they were 0.05 V off. The measured values were interpolated or scaled from other doses, and the other elements and quantities are unchecked at this one. No measured shift was compared for V.", "limits": "There is no silicon channel, gate metal or fixed charge, and the layer was put at the interface by hand. The potentials have no explicit long-range electrostatics. PET-MAD's energies favour large dipoles more than r²SCAN's do, so it probably exaggerates differences between layers. The slab's free faces can set its gap. The melt's height is fixed by an assumed volume for each oxide, which the added thickness mostly repeats.", "note": "This is one small glass. Its step scatters from glass to glass by 0.6 to 1.2 V, depending on the layer, so only the mean of many is a prediction. A state's shares are as the DFT code divides it among the atoms, and another division would give other shares.", "zero_of_the_shifts": "The blank only adds HfO₂ to HfO₂, which should shift nothing, yet its vacuum step lies 0.21 ± 0.05 V from that of the stack with no layer, for an unknown cause. So the zero of these shifts is unsure by about that much, and those from the blank were mostly more negative than the measured ones. This layer's mean shift is negative from the blank and positive from the stack with no layer, so the calculation doesn't show which way it moves a threshold.", "threshold_shift_of_all_cells_V": {"mean": -0.183, "standard_error": 0.064, "cells": 127, "mean_from_the_stack_with_no_layer": 0.032}, "r2SCAN": {"vacuum_step_hafnia_less_silica_eV": -1.774, "slab_gap_eV": 2.477, "highest_filled_state_shares": {"O": 0.95, "Si": 0.0, "Hf": 0.05, "V": 0.0}, "lowest_empty_state_shares": {"O": 0.27, "Si": 0.0, "Hf": 0.03, "V": 0.7}, "threshold_shift_V": 0.372, "largest_force_left_eV_per_angstrom": 0.118, "dopants": {"V": {"effective_coordination_number": 3.7, "oxygen_bond_angstrom": 1.701, "share_of_its_oxygens_on_Si": 0.2, "share_of_its_oxygens_on_Hf": 0.6}}, "Si_O_Si_bridges": 46, "oxygens_on_one_Si": 4, "O_O_bonds": 0}, "structure_from_the_learned_potentials": {"cell_angstrom": [10.5, 10.5, 28.0], "elements": "O O O Si O Si Si Si Si O O O Si O O Si O O Si O Si O O Si O Si O Si O Si O O O O O Si O O Si O Si O O O O O O Si O O O O O O O Si O Si Si Si Si O Si O O O O O Si O O O O Hf O Hf Hf O O O O O O O O O Hf Hf O O O Hf O Hf O O O O Hf O Hf O O O Hf O Hf Hf O O O O Hf Hf Hf O Hf Hf O Hf O O O Hf Hf Hf O O O Hf O Hf O O O O O O O O Hf O O O V O O O O O O V O O O O V V", "tags": "10100111100101111100001100001000111111010101001000010001111010110101010022122122122221112121112222212211211121221221111211112212122111212111122211111111111111", "positions_angstrom": [[2.938, 5.257, 9.901], [8.64, 5.703, 7.445], [2.243, 9.818, 9.07], [5.654, 4.928, 6.635], [6.681, 10.021, 8.744], [6.014, 0.998, 9.02], [0.718, 4.135, 11.776], [2.643, 6.207, 11.173], [1.606, 4.792, 9.108], [6.353, 4.644, 8.081], [8.553, 8.902, 7.326], [1.253, 2.748, 12.366], [1.719, 0.686, 8.426], [8.998, 1.424, 11.375], [8.705, 8.168, 12.417], [10.174, 0.597, 10.559], [4.67, 1.126, 9.955], [0.666, 0.17, 11.8], [2.967, 1.622, 5.856], [2.766, 3.223, 5.545], [8.082, 9.222, 8.824], [2.188, 3.916, 7.914], [7.948, 7.894, 9.762], [1.681, 1.186, 12.607], [8.873, 7.211, 5.297], [7.969, 4.474, 8.291], [9.904, 9.843, 5.285], [2.728, 4.519, 6.499], [9.714, 4.548, 12.189], [0.227, 0.651, 5.826], [0.451, 7.987, 6.667], [4.494, 1.259, 5.363], [7.416, 3.394, 11.986], [9.3, 10.068, 9.62], [8.456, 4.458, 9.803], [2.8, 8.344, 9.314], [0.839, 1.373, 9.645], [1.564, 8.624, 14.248], [8.563, 2.838, 5.904], [3.23, 0.921, 12.129], [8.208, 5.837, 5.874], [7.113, 1.927, 9.752], [2.876, 1.287, 7.451], [3.218, 4.122, 14.733], [8.455, 3.114, 7.517], [5.592, 3.574, 5.769], [1.688, 5.391, 12.197], [9.53, 8.482, 6.113], [0.432, 0.506, 7.442], [6.58, 5.996, 5.826], [1.726, 0.815, 5.164], [1.967, 7.553, 10.503], [4.114, 5.325, 6.76], [0.811, 6.047, 8.453], [7.326, 1.817, 5.488], [7.648, 7.589, 11.34], [4.416, 3.161, 11.964], [4.594, 1.582, 11.544], [4.649, 8.078, 11.574], [1.43, 6.865, 7.201], [7.444, 1.905, 11.342], [1.761, 5.754, 6.05], [8.299, 4.622, 11.409], [0.673, 4.033, 10.153], [8.563, 4.352, 5.218], [6.222, 8.235, 11.67], [5.712, 1.647, 7.602], [4.261, 8.492, 10.03], [5.797, 2.002, 6.031], [9.363, 10.3, 14.047], [2.737, 7.598, 7.831], [9.898, 2.016, 5.522], [8.212, 3.044, 21.022], [9.686, 10.043, 22.407], [7.672, 4.43, 15.38], [9.687, 3.043, 22.407], [1.848, 8.293, 21.304], [4.468, 1.011, 18.478], [0.481, 4.791, 22.774], [2.961, 6.543, 21.019], [5.433, 5.152, 13.705], [5.682, 6.545, 20.825], [8.54, 1.295, 22.835], [3.289, 4.793, 22.833], [8.21, 6.546, 21.023], [1.458, 6.516, 17.022], [5.252, 2.766, 18.727], [2.922, 8.042, 17.18], [0.481, 8.294, 22.778], [6.747, 6.659, 17.111], [5.681, 10.044, 20.826], [5.773, 10.08, 18.731], [3.977, 3.711, 17.686], [0.431, 6.67, 18.703], [0.435, 3.043, 20.819], [5.729, 1.293, 22.782], [2.963, 3.044, 21.019], [8.541, 8.296, 22.836], [4.435, 3.042, 22.409], [6.608, 2.854, 17.12], [7.098, 1.295, 21.311], [3.288, 1.294, 22.832], [4.062, 6.571, 11.83], [1.757, 8.253, 19.136], [7.1, 4.794, 21.309], [6.918, 9.131, 14.375], [5.503, 6.701, 18.702], [0.511, 10.17, 18.609], [0.432, 10.042, 20.82], [6.567, 4.798, 19.045], [0.433, 6.544, 20.82], [8.542, 4.796, 22.834], [8.203, 8.152, 17.366], [7.096, 8.295, 21.312], [1.85, 4.792, 21.304], [1.681, 1.32, 19.153], [2.719, 4.798, 16.597], [0.523, 10.122, 15.195], [9.116, 3.346, 17.841], [4.432, 10.043, 22.41], [6.915, 8.233, 19.206], [6.943, 1.349, 19.194], [1.258, 4.821, 19.224], [7.817, 4.829, 17.395], [1.849, 1.294, 21.303], [9.686, 6.544, 22.407], [9.729, 8.518, 18.59], [5.73, 4.793, 22.779], [3.825, 6.212, 17.834], [4.433, 6.542, 22.409], [5.684, 3.043, 20.825], [8.365, 1.354, 17.587], [9.16, 8.173, 15.584], [1.313, 3.489, 16.932], [3.288, 8.293, 22.831], [1.538, 9.537, 16.942], [0.48, 1.294, 22.775], [5.534, 2.567, 14.424], [4.523, 8.559, 18.328], [9.672, 1.214, 19.065], [0.52, 2.948, 18.649], [2.96, 10.044, 21.02], [8.209, 10.044, 21.023], [5.728, 8.293, 22.784], [4.534, 3.865, 13.646], [1.54, 0.944, 14.196], [7.543, 6.008, 11.62], [6.146, 1.15, 12.03], [9.962, 0.331, 16.822], [8.099, 1.732, 15.395], [9.156, 6.179, 17.872], [8.453, 8.862, 14.071], [3.327, 6.919, 15.286], [7.284, 10.027, 17.337], [3.728, 9.349, 15.634], [4.013, 8.869, 12.835], [3.247, 8.374, 14.375], [6.948, 2.892, 15.36]]}, "structure_after_r2SCAN": {"cell_angstrom": [10.5, 10.5, 28.0], "elements": "O O O Si O Si Si Si Si O O O Si O O Si O O Si O Si O O Si O Si O Si O Si O O O O O Si O O Si O Si O O O O O O Si O O O O O O O Si O Si Si Si Si O Si O O O O O Si O O O O Hf O Hf Hf O O O O O O O O O Hf Hf O O O Hf O Hf O O O O Hf O Hf O O O Hf O Hf Hf O O O O Hf Hf Hf O Hf Hf O Hf O O O Hf Hf Hf O O O Hf O Hf O O O O O O O O Hf O O O V O O O O O O V O O O O V V", "tags": "10100111100101111100001100001000111111010101001000010001111010110101010022122122122221112121112222212211211121221221111211112212122111212111122211111111111111", "positions_angstrom": [[2.954, 5.285, 9.895], [8.64, 5.703, 7.445], [2.251, 9.824, 9.072], [5.654, 4.928, 6.635], [6.681, 10.021, 8.744], [6.039, 1.006, 9.01], [0.765, 4.129, 11.775], [2.656, 6.232, 11.167], [1.622, 4.802, 9.105], [6.353, 4.644, 8.081], [8.553, 8.902, 7.326], [1.31, 2.751, 12.366], [1.719, 0.686, 8.426], [9.035, 1.433, 11.369], [8.778, 8.258, 12.36], [10.195, 0.6, 10.541], [4.704, 1.13, 9.948], [0.719, 0.171, 11.757], [2.967, 1.622, 5.856], [2.766, 3.223, 5.545], [8.082, 9.222, 8.824], [2.188, 3.916, 7.914], [7.98, 7.881, 9.741], [1.732, 1.186, 12.568], [8.873, 7.211, 5.297], [7.969, 4.474, 8.291], [9.904, 9.843, 5.285], [2.728, 4.519, 6.499], [9.758, 4.508, 12.196], [0.227, 0.651, 5.826], [0.451, 7.987, 6.667], [4.494, 1.259, 5.363], [7.456, 3.399, 11.967], [9.298, 10.073, 9.622], [8.481, 4.453, 9.795], [2.816, 8.351, 9.299], [0.842, 1.393, 9.628], [1.766, 8.61, 14.275], [8.563, 2.838, 5.904], [3.279, 0.949, 12.092], [8.208, 5.837, 5.874], [7.146, 1.932, 9.738], [2.876, 1.287, 7.451], [3.544, 4.268, 14.676], [8.455, 3.114, 7.517], [5.592, 3.574, 5.769], [1.711, 5.406, 12.188], [9.53, 8.482, 6.113], [0.432, 0.506, 7.442], [6.58, 5.996, 5.826], [1.726, 0.815, 5.164], [1.989, 7.58, 10.505], [4.114, 5.325, 6.76], [0.811, 6.047, 8.453], [7.326, 1.817, 5.488], [7.721, 7.597, 11.324], [4.533, 3.17, 11.945], [4.653, 1.586, 11.53], [4.705, 8.083, 11.511], [1.43, 6.865, 7.201], [7.484, 1.907, 11.324], [1.761, 5.754, 6.05], [8.359, 4.618, 11.398], [0.711, 4.03, 10.157], [8.563, 4.352, 5.218], [6.276, 8.197, 11.65], [5.712, 1.647, 7.602], [4.302, 8.47, 9.972], [5.797, 2.002, 6.031], [9.488, 10.433, 13.939], [2.737, 7.598, 7.831], [9.898, 2.016, 5.522], [8.563, 3.354, 20.954], [10.037, 10.353, 22.339], [7.992, 4.743, 15.3], [10.039, 3.353, 22.339], [2.2, 8.603, 21.236], [4.832, 1.345, 18.403], [0.833, 5.101, 22.707], [3.313, 6.853, 20.951], [5.697, 5.256, 13.5], [6.034, 6.855, 20.758], [8.892, 1.604, 22.768], [3.64, 5.103, 22.766], [8.561, 6.856, 20.955], [1.802, 6.803, 16.986], [5.637, 3.09, 18.64], [3.256, 8.316, 17.146], [0.832, 8.604, 22.71], [7.11, 6.972, 17.042], [6.032, 10.353, 20.758], [6.103, 10.398, 18.656], [4.413, 4.048, 17.559], [0.768, 6.963, 18.648], [0.786, 3.352, 20.751], [6.081, 1.603, 22.714], [3.315, 3.353, 20.951], [8.892, 8.605, 22.768], [4.786, 3.352, 22.341], [6.992, 3.134, 17.033], [7.45, 1.604, 21.243], [3.639, 1.604, 22.764], [4.067, 6.612, 11.836], [2.112, 8.555, 19.071], [7.451, 5.104, 21.241], [7.114, 9.229, 14.432], [5.872, 7.001, 18.629], [0.855, 10.464, 18.538], [0.784, 10.352, 20.752], [6.937, 5.102, 18.967], [0.784, 6.854, 20.752], [8.893, 5.106, 22.767], [8.547, 8.472, 17.334], [7.448, 8.605, 21.244], [2.202, 5.102, 21.236], [2.029, 1.615, 19.077], [3.102, 5.109, 16.504], [0.632, 10.094, 15.181], [9.488, 3.655, 17.747], [4.784, 10.353, 22.342], [7.275, 8.543, 19.14], [7.307, 1.652, 19.126], [1.614, 5.125, 19.172], [8.182, 5.129, 17.3], [2.201, 1.604, 21.235], [10.037, 6.854, 22.339], [10.073, 8.803, 18.563], [6.081, 5.103, 22.712], [4.176, 6.516, 17.811], [4.784, 6.852, 22.342], [6.036, 3.352, 20.757], [8.708, 1.656, 17.513], [9.527, 8.445, 15.523], [1.695, 3.806, 16.88], [3.639, 8.603, 22.764], [1.834, 9.777, 16.868], [0.832, 1.604, 22.707], [5.876, 2.748, 14.41], [4.883, 8.862, 18.244], [10.033, 1.529, 18.968], [0.883, 3.263, 18.571], [3.312, 10.354, 20.952], [8.561, 10.354, 20.955], [6.08, 8.603, 22.717], [4.807, 3.958, 13.564], [1.628, 0.903, 14.146], [7.671, 6.028, 11.642], [6.199, 1.132, 12.011], [10.204, 0.483, 16.776], [8.494, 2.044, 15.314], [9.509, 6.484, 17.796], [8.627, 8.988, 14.002], [3.654, 7.008, 15.246], [7.598, 10.328, 17.269], [3.976, 9.477, 15.51], [4.112, 8.957, 12.738], [3.456, 8.442, 14.309], [7.31, 3.175, 15.263]]}, "run_times": ["melt and quench of 2 cells with the learned potential PET-MAD, 64 runs (158 atoms): 4,164 to 5,514 s each on 4 vCPUs (AMD EPYC).", "r²SCAN relaxation, 128 runs (158 atoms): 107 to 878 s each on 16 vCPUs (AMD EPYC, Intel Xeon).", "HSE06 single point, 4 runs (158 atoms): 490 to 1,251 s each on 16 vCPUs (AMD EPYC, Intel Xeon)."]}